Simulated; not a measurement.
{"formula": "Hf2RhGe2", "space_group": "P4/mbm", "property": "Bader charges", "method": {"name": "r²SCAN, with Bader's analysis of the density", "program": "our DFT code", "known_error": "In our tests on over 100 crystals, our DFT code's and VASP's mean charges of an element differed by 0.01 e in the median, and by about 0.3 e at most, in perchlorates, where our DFT code's match a calculation with all the electrons."}, "notes": ["A Bader charge is not an oxidation state: in a salt it's usually smaller, and in an alloy it also counts how the atoms share the space.", "Our own script averages the atoms' charges, and gives any maximum of the density on a bond between two like atoms of a non-metal or metalloid to those atoms.", "Electrons between the atoms, as in an electride, count as an atom's unless the density has a maximum there.", "The values leave out spin–orbit coupling."], "values": {"mean_charges_e": {"Hf": 1.47, "Rh": -1.07, "Ge": -0.93}, "mean_basin_volumes_Å3": {"Hf": 14.7, "Rh": 20.4, "Ge": 17.8}}, "structure": {"cell": {"a": 6.406, "c": 4.158}, "sites": [["Hf", "4g", 0.1685, 0.6685, 0], ["Rh", "2b", 0, 0, 0.5], ["Ge", "4h", 0.3615, 0.8615, 0.5]], "relaxed_in": "r²SCAN", "starting_structure": "a calculated one from the Alexandria database"}, "ground_state": {"method": "r²SCAN", "program": "our DFT code", "energy_above_hull_meV_per_atom": 33, "magnetic_order": "none"}, "run_times": {"this_property": ["Our DFT code, r²SCAN single point with Bader charges (10 atoms, 504 k-points): 44 s on 4 vCPUs (Intel Xeon)."]}}